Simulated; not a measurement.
{"formula": "Dy2B4C", "space_group": "Immm", "property": "Seebeck coefficient against doping and temperature", "of": {"carriers": "holes"}, "method": {"name": "Boltzmann equation at a constant relaxation time, on r²SCAN's bands with spin–orbit coupling", "program": "VASP 6.6.1 and BoltzTraP2 26.3.1", "known_error": "In our tests on six undoped semimetals at 300 K, it had the wrong sign in four, and missed the measured coefficients by 9 to 177 μV/K. In later tests with our DFT code on ScAs and WSi₂, whose bands overlap by over 1 eV, it had the right signs, and missed their small coefficients by up to 7 μV/K. Our only test on a doped crystal whose bands overlap by over 0.1 eV in r²SCAN was Cu₃SbSe₄, which is really a semiconductor, and there it missed measured coefficients by up to 340 μV/K."}, "notes": ["The bands are VASP's, with its own PAW files, since our DFT code can't give spin–orbit coupling with the PAW files that we made to hold 4f in the core. So their gap without the coupling can differ from the ground state's.", "Each mass is that of one parabolic band with as many holes and the same conductivity or Seebeck coefficient. Those are of the holes alone, and count the undoped crystal's own among them.", "The values without an axis are for grains of all orientations side by side.", "While one sign of carrier conducts, the coefficient depends on how the relaxation time changes with energy, and not on its length. The second set of values has scattering in proportion to the density of states, which in doped crystals missed measurements by more, nearly always falling short, and sometimes had the wrong sign. Among undoped semimetals it had the measured sign in CoSi, NbP, NbAs, TaAs and ScAs, but on r²SCAN's bands not in Fe₂VAl.", "Doping only moves the Fermi level in the static crystal's bands, which is crude at 10²¹ per cm³. Phonon drag and polarons are left out, and whether the crystal can be so doped or so heated isn't calculated.", "The remaining notes are on the crystal's structure and ground state.", "Dy is calculated as trivalent, with its 4f electrons held in the core, so their moment and levels are left out. Its PAW file is pslibrary's, regenerated with an added f projector that was set by agreement with VASP."], "caution": "Some of these results are doubtful; see the notes after them.", "structure": {"cell": {"a": 3.274, "b": 6.57, "c": 7.534}, "sites": [["Dy", "4i", 0, 0, 0.234], ["B", "4g", 0, 0.3656, 0], ["B", "4h", 0, 0.2734, 0.5], ["C", "2b", 0, 0.5, 0.5]], "relaxed_in": "r²SCAN", "starting_structure": "a calculated one from the Materials Project"}, "values": {"net_doping_per_cm3": [1e+18, 1e+19, 1e+20, 1e+21], "seebeck_coefficient_microvolt_per_K": {"300 K": [-4, -4, -4, -5], "600 K": [-7, -7, -7, -9], "900 K": [-9, -9, -9, -11]}, "seebeck_coefficient_with_scattering_by_density_of_states_microvolt_per_K": {"300 K": [-18, -18, -17, -15], "600 K": [-27, -27, -27, -23], "900 K": [-32, -32, -32, -28]}, "seebeck_coefficient_by_axis_microvolt_per_K": {"a": {"300 K": [-5, -5, -5, -5], "600 K": [-8, -8, -8, -9], "900 K": [-9, -9, -9, -11]}, "b": {"300 K": [0, 0, 0, -3], "600 K": [-1, -1, -1, -3], "900 K": [-1, -1, -1, -2]}, "c": {"300 K": [-6, -6, -6, -7], "600 K": [-10, -10, -10, -13], "900 K": [-14, -14, -14, -17]}}, "conductivity_over_relaxation_time_1e18_per_ohm_m_s": {"300 K": [400, 400, 400, 390], "600 K": [400, 400, 400, 390], "900 K": [400, 400, 400, 390]}, "conductivity_over_relaxation_time_by_axis_1e18_per_ohm_m_s": {"a": {"300 K": [490, 490, 490, 470], "600 K": [490, 490, 490, 480], "900 K": [490, 490, 490, 480]}, "b": {"300 K": [290, 290, 290, 290], "600 K": [290, 290, 290, 280], "900 K": [280, 280, 280, 280]}, "c": {"300 K": [430, 430, 420, 410], "600 K": [420, 420, 420, 400], "900 K": [420, 420, 420, 400]}}, "undoped_seebeck_coefficient_microvolt_per_K": {"300 K": -4, "600 K": -7, "900 K": -9}, "undoped_seebeck_coefficient_with_scattering_by_density_of_states_microvolt_per_K": {"300 K": -18, "600 K": -27, "900 K": -32}, "undoped_seebeck_coefficient_by_axis_microvolt_per_K": {"a": {"300 K": -5, "600 K": -8, "900 K": -9}, "b": {"300 K": 0, "600 K": -1, "900 K": -1}, "c": {"300 K": -6, "600 K": -10, "900 K": -14}}, "undoped_conductivity_over_relaxation_time_1e18_per_ohm_m_s": {"300 K": 400, "600 K": 400, "900 K": 400}, "undoped_conductivity_over_relaxation_time_by_axis_1e18_per_ohm_m_s": {"a": {"300 K": 490, "600 K": 490, "900 K": 490}, "b": {"300 K": 290, "600 K": 290, "900 K": 280}, "c": {"300 K": 430, "600 K": 420, "900 K": 420}}, "undoped_carriers_of_each_sign_per_cm3": {"300 K": 2.3e+21, "600 K": 2.4e+21, "900 K": 2.5e+21}, "fermi_level_below_the_valence_band_top_eV": {"300 K": [0.72, 0.72, 0.73, 0.77], "600 K": [0.72, 0.72, 0.72, 0.77], "900 K": [0.71, 0.71, 0.72, 0.77]}, "conductivity_mass_in_electron_masses": {"300 K": [0.34, 0.34, 0.35, 0.4], "600 K": [0.36, 0.36, 0.36, 0.42], "900 K": [0.38, 0.38, 0.39, 0.44]}, "seebeck_mass_in_electron_masses": {"300 K": [0.5, 0.5, 0.5, 0.48], "600 K": [0.54, 0.54, 0.54, 0.54], "900 K": [0.6, 0.6, 0.6, 0.6]}, "overlap_of_these_bands_eV": 1.49}, "ground_state": {"method": "r²SCAN", "program": "our DFT code", "energy_above_hull_meV_per_atom": 0, "magnetic_order_without_4f_moments": "none"}, "notes_on_the_results": {"notes": ["The undoped crystal's own electrons and holes change the coefficient by 10 μV/K or more up to 10²¹ per cm³ at 300 K, up to 10²¹ at 600 K and up to 10²¹ at 900 K, and the second set's often at heavier doping and lower temperature too. Those values, of which some even have their sign reversed, hang on the overlap, and on giving electrons and holes the same relaxation time. r²SCAN can close a real gap.", "The bands have an overlap of 1.49 eV, against an overlap of 1.40 eV without spin–orbit coupling. A narrow gap or an overlap can change much with the method, and these results with it. The 4f electrons of Dy are held in the core. That leaves out their moments, which would scatter the carriers, and their levels, which may lie in the gap and trap them.", "Within 0.3 eV of their top, the valence bands have maxima at a point near k = (0, 0.27, 0.43) (4 valleys) and at a point near k = (0.12, 0.58, 0.02) (4 valleys, 0.17 eV lower). Here k is in the reciprocal axes of the conventional cell. Valleys with a barrier of under 15 meV between them count as one.", "BoltzTraP2 interpolated the bands from 616 k-points that symmetry leaves distinct, and misses further points in and around the overlap by about 11 meV.", "If the real crystal has a gap, even HSE06 may leave it too narrow or closed, since the structure was relaxed without one, which can move the bonds that set it.", "The undoped values hang on the overlap, and the coefficient above all on the assumption that electrons and holes have the same relaxation time.", "No doping that was calculated gives the coefficient the carriers' own sign, so they have no power factor."]}, "run_times": {"this_property": ["VASP, r²SCAN single point, 2 runs (7 atoms): 19 s (72 k-points, light settings) and 84 s (576 k-points) on 4 vCPUs (AMD EPYC).", "VASP, r²SCAN single point with band energies (7 atoms, 576 k-points, bands at 218 k-points): 2.5 min on 4 vCPUs (Intel Xeon).", "VASP, r²SCAN+SOC single point with band energies, 3 runs (7 atoms, 800 k-points): from 7.7 min (bands at 98 k-points) to 16 min (bands at 262 k-points) on 16 vCPUs (AMD EPYC), summing to 35 min.", "BoltzTraP2, band interpolation and Boltzmann transport (7 atoms, 6 bands, 616 irreducible k-points): 10 s on 4 vCPUs (AMD EPYC).", "BoltzTraP2, band interpolation and search for valleys (7 atoms, 6 bands, 616 irreducible k-points): 7 s on 4 vCPUs (AMD EPYC).", "Together these used 9.7 vCPU-hours."]}}